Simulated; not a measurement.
{"formula": "BaBiO2(NO3)", "space_group": "Cm", "property": "Bader charges", "method": {"name": "r²SCAN, with Bader's analysis of the density", "program": "our DFT code", "known_error": "In our tests on over 100 crystals, our DFT code's and VASP's mean charges of an element differed by 0.01 e in the median, and by about 0.3 e at most, in perchlorates, where our DFT code's match a calculation with all the electrons."}, "notes": ["Sites are numbered by element in the order of the structure's list, and are given only where an element's atoms differ by 0.05 e or more.", "A Bader charge is not an oxidation state: in a salt it's usually smaller, and in an alloy it also counts how the atoms share the space.", "Our own script averages the atoms' charges, and gives any maximum of the density on a bond between two like atoms of a non-metal or metalloid to those atoms.", "The values leave out spin–orbit coupling."], "structure": {"cell": {"a": 5.741, "b": 15.434, "c": 6.007, "beta": 90.62}, "sites": [["Ba", "4b", 0, 0.1521, 0], ["Bi", "4b", -0.0065, 0.3138, 0.4985], ["N", "2a", 0.4594, 0, 0.0297], ["N", "2a", 0.9763, 0, 0.5332], ["O", "2a", 0.0717, 0, 0.7238], ["O", "2a", 0.2788, 0, 0.1454], ["O", "4b", 0.0472, 0.4293, 0.972], ["O", "4b", 0.2421, 0.2496, 0.7216], ["O", "4b", 0.2443, 0.2515, 0.2758], ["O", "4b", 0.4291, 0.4295, 0.4418]], "relaxed_in": "r²SCAN", "starting_structure": "a calculated one from the Alexandria database"}, "values": {"mean_charges_e": {"Ba": 1.66, "Bi": 1.83, "N": 0.89, "O": -0.88}, "charges_of_unlike_sites_e": {"O1": -0.63, "O2": -0.6, "O3": -0.61, "O4": -1.28, "O5": -1.28, "O6": -0.59}, "mean_basin_volumes_Å3": {"Ba": 24.5, "Bi": 24.1, "N": 5.9, "O": 15.5}}, "ground_state": {"method": "r²SCAN", "program": "our DFT code", "energy_above_hull_meV_per_atom": 0, "magnetic_order": "none"}, "notes_on_the_results": {"notes": ["The remaining notes are on the crystal's structure and ground state.", "Without spin–orbit coupling, a wide gap in r²SCAN of an oxide of Bi is typically within about 10% of the measured edge of absorption."]}, "run_times": {"this_property": ["Our DFT code, r²SCAN single point with Bader charges (16 atoms, 160 k-points): 16 s on 16 vCPUs (AMD EPYC)."]}}